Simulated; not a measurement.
{"material": "amorphous Si₀.₇Zr₀.₃O₂ on GaN", "family": "amorphous insulators on GaN and silicon carbide", "design": {"channel": "GaN", "host": "Si", "guest": "Zr", "share": 0.3, "nitrogen": 0}, "what": "one periodic stack of amorphous Si₀.₇Zr₀.₃O₂ and GaN(0001), with two interfaces", "formula": "Ga120Zr12H18N120O89Si28", "method": "Quenched from the melt with the learned potential PET-MAD, and partly relaxed in r²SCAN with the channel's inner planes held. The barriers use this stack's line-up, HSE06 edges for the channel, and dielectric-dependent PBE0 edges for the vibrating glass. The channel is two mirrored halves, whose backs are capped with hydrogen and face each other across a gap.", "check_against_measurements": {"summary": "Barriers for holes were compared with 18 photoemission values from three groups, mostly of simple oxides on GaN. A change of insulator within one group's values was 0.63 eV off, against 1.03 eV for predicting no change, but among the metal oxides alone it was hardly better than predicting no change. Barriers for electrons failed the same check (1.6 eV off, no better than no change), and oxynitrides, the interface's own dipole and the other properties are unchecked.", "properties": {"barrier for holes": {"bar": "missed, with an error in a change of 0.63 eV, where 0.5 was allowed and predicting no change gives 1.03", "least_change_taken_as_resolved": "0.65 eV"}}, "failed": {"barrier for electrons": "an error in a change of 1.63 eV, against a bar of 0.50 and 1.60 for predicting no change"}}, "known_limit": "Against 12 measured cases on GaN and SiC, ten of this method's conduction edges were within about 0.8 eV, as often high as low. MgO's was about 3 eV too low, and that of an oxide of Al and Ti 1.5 eV too high. So a change in the barrier for electrons between insulators was no better than predicting none.", "caveats": ["By our own rule, a cell is partly crystallised if its cations' strongest Bragg peak is over half a perfect crystal's. Glassy ones have 0.15 to 0.4 of it, and some lie between.", "The hybrid's gaps of these glasses can miss those of real films by about 2 eV either way. Silica's is 9.9 eV against a measured 8.9 (Afanas'ev and Stesmans, 2000), and MgO's barriers on GaN are 2.3 eV for holes and 0.1 for electrons, against a measured 1.2 and 2.8 (Supardan and colleagues, 2019)."], "against_photoemission": "This very pair wasn't compared. In the check's SiO₂ on GaN, the barrier for holes is within 0.1 eV of the median of 2 series of measurements (whose values span 1.2 eV). This design may miss by another amount.", "quench_ps": 13.8, "partly_crystallised": false, "strongest_bragg_peak_of_the_cations": 0.217, "barriers_ev": {"electrons": 3.246, "holes": 1.79}, "r2scan_gap_at_one_k_point_ev": 2.174, "largest_force_left_ev_angstrom": 0.018, "structure_from_learned_potential": {"lattice_angstrom": [[9.567, 5.524, 0.0], [-9.567, 5.524, 0.0], [0.0, 0.0, 47.629]], "sites_fractional": [["Ga", 0.0031, 0.5035, 0.588], ["Ga", 0.1676, 0.8348, 0.586], ["Ga", 0.9944, 0.9927, 0.5878], ["Ga", 0.1721, 0.3366, 0.5892], ["Ga", 0.3303, 0.6683, 0.5887], ["Ga", 0.326, 0.1643, 0.5889], ["Ga", 0.5009, 0.5121, 0.5928], ["Ga", 0.6642, 0.8398, 0.587], ["Ga", 0.5026, 0.0127, 0.5924], ["Ga", 0.6677, 0.3351, 0.5885], ["Ga", 0.8319, 0.6657, 0.5857], ["Ga", 0.8363, 0.1691, 0.5891], ["N", 0.1664, 0.668, 0.5742], ["N", 0.3358, 0.004, 0.5754], ["N", 0.1595, 0.1627, 0.5752], ["N", 0.3372, 0.5049, 0.5754], ["N", 0.4951, 0.8409, 0.5764], ["N", 0.4978, 0.3386, 0.5787], ["N", 0.6674, 0.671, 0.5755], ["N", 0.8341, 0.0029, 0.5749], ["N", 0.6698, 0.1701, 0.5757], ["N", 0.8328, 0.5004, 0.5742], ["N", 0.9976, 0.8311, 0.5735], ["N", 0.0042, 0.3358, 0.5762], ["Ga", 0.1668, 0.6664, 0.5339], ["Ga", 0.335, 0.001, 0.5347], ["Ga", 0.1656, 0.1661, 0.5345], ["Ga", 0.3345, 0.5008, 0.5349], ["Ga", 0.4982, 0.8348, 0.5351], ["Ga", 0.4996, 0.3349, 0.5358], ["Ga", 0.6659, 0.6666, 0.5345], ["Ga", 0.8338, 0.0007, 0.5342], ["Ga", 0.6666, 0.1662, 0.5349], ["Ga", 0.8335, 0.4997, 0.5338], ["Ga", 0.9997, 0.8333, 0.5333], ["Ga", 0.0008, 0.3334, 0.5349], ["N", 0.0, 0.5, 0.5211], ["N", 0.1667, 0.8333, 0.5211], ["N", 0.0, 0.0, 0.5211], ["N", 0.1667, 0.3333, 0.5211], ["N", 0.3333, 0.6667, 0.5211], ["N", 0.3333, 0.1667, 0.5211], ["N", 0.5, 0.5, 0.5211], ["N", 0.6667, 0.8333, 0.5211], ["N", 0.5, 0.0, 0.5211], ["N", 0.6667, 0.3333, 0.5211], ["N", 0.8333, 0.6667, 0.5211], ["N", 0.8333, 0.1667, 0.5211], ["Ga", 0.0, 0.5, 0.48], ["Ga", 0.1667, 0.8333, 0.48], ["Ga", 0.0, 0.0, 0.48], ["Ga", 0.1667, 0.3333, 0.48], ["Ga", 0.3333, 0.6667, 0.48], ["Ga", 0.3333, 0.1667, 0.48], ["Ga", 0.5, 0.5, 0.48], ["Ga", 0.6667, 0.8333, 0.48], ["Ga", 0.5, 0.0, 0.48], ["Ga", 0.6667, 0.3333, 0.48], ["Ga", 0.8333, 0.6667, 0.48], ["Ga", 0.8333, 0.1667, 0.48], ["N", 0.1667, 0.6667, 0.4666], ["N", 0.3333, 1.0, 0.4666], ["N", 0.1667, 0.1667, 0.4666], ["N", 0.3333, 0.5, 0.4666], ["N", 0.5, 0.8333, 0.4666], ["N", 0.5, 0.3333, 0.4666], ["N", 0.6667, 0.6667, 0.4666], ["N", 0.8333, 1.0, 0.4666], ["N", 0.6667, 0.1667, 0.4666], ["N", 0.8333, 0.5, 0.4666], ["N", 0.0, 0.8333, 0.4666], ["N", 1.0, 0.3333, 0.4666], ["Ga", 0.1667, 0.6667, 0.4255], ["Ga", 0.3333, 1.0, 0.4255], ["Ga", 0.1667, 0.1667, 0.4255], ["Ga", 0.3333, 0.5, 0.4255], ["Ga", 0.5, 0.8333, 0.4255], ["Ga", 0.5, 0.3333, 0.4255], ["Ga", 0.6667, 0.6667, 0.4255], ["Ga", 0.8333, 1.0, 0.4255], ["Ga", 0.6667, 0.1667, 0.4255], ["Ga", 0.8333, 0.5, 0.4255], ["Ga", 0.0, 0.8333, 0.4255], ["Ga", 1.0, 0.3333, 0.4255], ["N", 0.0, 0.5, 0.4121], ["N", 0.1667, 0.8333, 0.4121], ["N", 0.0, 0.0, 0.4121], ["N", 0.1667, 0.3333, 0.4121], ["N", 0.3333, 0.6667, 0.4121], ["N", 0.3333, 0.1667, 0.4121], ["N", 0.5, 0.5, 0.4121], ["N", 0.6667, 0.8333, 0.4121], ["N", 0.5, 0.0, 0.4121], ["N", 0.6667, 0.3333, 0.4121], ["N", 0.8333, 0.6667, 0.4121], ["N", 0.8333, 0.1667, 0.4121], ["Ga", 0.0, 0.5, 0.371], ["Ga", 0.1667, 0.8333, 0.371], ["Ga", 0.0, 0.0, 0.371], ["Ga", 0.1667, 0.3333, 0.371], ["Ga", 0.3333, 0.6667, 0.371], ["Ga", 0.3333, 0.1667, 0.371], ["Ga", 0.5, 0.5, 0.371], ["Ga", 0.6667, 0.8333, 0.371], ["Ga", 0.5, 0.0, 0.371], ["Ga", 0.6667, 0.3333, 0.371], ["Ga", 0.8333, 0.6667, 0.371], ["Ga", 0.8333, 0.1667, 0.371], ["N", 0.1667, 0.6667, 0.3575], ["N", 0.3333, 1.0, 0.3575], ["N", 0.1667, 0.1667, 0.3575], ["N", 0.3333, 0.5, 0.3575], ["N", 0.5, 0.8333, 0.3575], ["N", 0.5, 0.3333, 0.3575], ["N", 0.6667, 0.6667, 0.3575], ["N", 0.8333, 1.0, 0.3575], ["N", 0.6667, 0.1667, 0.3575], ["N", 0.8333, 0.5, 0.3575], ["N", 0.0, 0.8333, 0.3575], ["N", 1.0, 0.3333, 0.3575], ["H", 0.3333, 1.0, 0.3361], ["H", 0.1667, 0.1667, 0.3361], ["H", 0.3333, 0.5, 0.3361], ["H", 0.5, 0.8333, 0.3361], ["H", 0.6667, 0.6667, 0.3361], ["H", 0.6667, 0.1667, 0.3361], ["H", 0.8333, 0.5, 0.3361], ["H", 0.0, 0.8333, 0.3361], ["H", 1.0, 0.3333, 0.3361], ["Ga", 0.0037, 0.4961, 0.0004], ["Ga", 0.1703, 0.8364, 0.0063], ["Ga", 0.0016, 0.0018, 0.9993], ["Ga", 0.1814, 0.3384, 0.0014], ["Ga", 0.3422, 0.6725, 0.0005], ["Ga", 0.3353, 0.1653, 0.9974], ["Ga", 0.4878, 0.4962, 0.9977], ["Ga", 0.6703, 0.8385, 0.0], ["Ga", 0.5059, 0.9989, 0.9986], ["Ga", 0.6631, 0.3281, 0.9966], ["Ga", 0.8298, 0.6621, 0.9986], ["Ga", 0.839, 0.1681, 0.0038], ["N", 0.1697, 0.6678, 0.0127], ["N", 0.3382, 0.0004, 0.0141], ["N", 0.1703, 0.164, 0.0129], ["N", 0.337, 0.5082, 0.0157], ["N", 0.5057, 0.8384, 0.0144], ["N", 0.4998, 0.3359, 0.0115], ["N", 0.6623, 0.6641, 0.0115], ["N", 0.838, 0.0004, 0.0153], ["N", 0.6702, 0.1683, 0.0134], ["N", 0.8333, 0.4952, 0.0117], ["N", 0.999, 0.8315, 0.0124], ["N", 0.0097, 0.3333, 0.0149], ["Ga", 0.1675, 0.6654, 0.0549], ["Ga", 0.336, 0.0021, 0.0549], ["Ga", 0.1674, 0.1659, 0.054], ["Ga", 0.3347, 0.5012, 0.0554], ["Ga", 0.5013, 0.8349, 0.0546], ["Ga", 0.5001, 0.3342, 0.0532], ["Ga", 0.6649, 0.6659, 0.0534], ["Ga", 0.8337, 0.9996, 0.0552], ["Ga", 0.6663, 0.1671, 0.0542], ["Ga", 0.8323, 0.4983, 0.0534], ["Ga", 0.9981, 0.8332, 0.0546], ["Ga", 0.0019, 0.3333, 0.0552], ["N", 0.0, 0.5, 0.068], ["N", 0.1667, 0.8333, 0.068], ["N", 0.0, 0.0, 0.068], ["N", 0.1667, 0.3333, 0.068], ["N", 0.3333, 0.6667, 0.068], ["N", 0.3333, 0.1667, 0.068], ["N", 0.5, 0.5, 0.068], ["N", 0.6667, 0.8333, 0.068], ["N", 0.5, 0.0, 0.068], ["N", 0.6667, 0.3333, 0.068], ["N", 0.8333, 0.6667, 0.068], ["N", 0.8333, 0.1667, 0.068], ["Ga", 0.0, 0.5, 0.1091], ["Ga", 0.1667, 0.8333, 0.1091], ["Ga", 0.0, 0.0, 0.1091], ["Ga", 0.1667, 0.3333, 0.1091], ["Ga", 0.3333, 0.6667, 0.1091], ["Ga", 0.3333, 0.1667, 0.1091], ["Ga", 0.5, 0.5, 0.1091], ["Ga", 0.6667, 0.8333, 0.1091], ["Ga", 0.5, 0.0, 0.1091], ["Ga", 0.6667, 0.3333, 0.1091], ["Ga", 0.8333, 0.6667, 0.1091], ["Ga", 0.8333, 0.1667, 0.1091], ["N", 0.1667, 0.6667, 0.1225], ["N", 0.3333, 1.0, 0.1225], ["N", 0.1667, 0.1667, 0.1225], ["N", 0.3333, 0.5, 0.1225], ["N", 0.5, 0.8333, 0.1225], ["N", 0.5, 0.3333, 0.1225], ["N", 0.6667, 0.6667, 0.1225], ["N", 0.8333, 1.0, 0.1225], ["N", 0.6667, 0.1667, 0.1225], ["N", 0.8333, 0.5, 0.1225], ["N", 0.0, 0.8333, 0.1225], ["N", 1.0, 0.3333, 0.1225], ["Ga", 0.1667, 0.6667, 0.1636], ["Ga", 0.3333, 1.0, 0.1636], ["Ga", 0.1667, 0.1667, 0.1636], ["Ga", 0.3333, 0.5, 0.1636], ["Ga", 0.5, 0.8333, 0.1636], ["Ga", 0.5, 0.3333, 0.1636], ["Ga", 0.6667, 0.6667, 0.1636], ["Ga", 0.8333, 1.0, 0.1636], ["Ga", 0.6667, 0.1667, 0.1636], ["Ga", 0.8333, 0.5, 0.1636], ["Ga", 0.0, 0.8333, 0.1636], ["Ga", 1.0, 0.3333, 0.1636], ["N", 0.0, 0.5, 0.177], ["N", 0.1667, 0.8333, 0.177], ["N", 0.0, 0.0, 0.177], ["N", 0.1667, 0.3333, 0.177], ["N", 0.3333, 0.6667, 0.177], ["N", 0.3333, 0.1667, 0.177], ["N", 0.5, 0.5, 0.177], ["N", 0.6667, 0.8333, 0.177], ["N", 0.5, 0.0, 0.177], ["N", 0.6667, 0.3333, 0.177], ["N", 0.8333, 0.6667, 0.177], ["N", 0.8333, 0.1667, 0.177], ["Ga", 0.0, 0.5, 0.2181], ["Ga", 0.1667, 0.8333, 0.2181], ["Ga", 0.0, 0.0, 0.2181], ["Ga", 0.1667, 0.3333, 0.2181], ["Ga", 0.3333, 0.6667, 0.2181], ["Ga", 0.3333, 0.1667, 0.2181], ["Ga", 0.5, 0.5, 0.2181], ["Ga", 0.6667, 0.8333, 0.2181], ["Ga", 0.5, 0.0, 0.2181], ["Ga", 0.6667, 0.3333, 0.2181], ["Ga", 0.8333, 0.6667, 0.2181], ["Ga", 0.8333, 0.1667, 0.2181], ["N", 0.1667, 0.6667, 0.2316], ["N", 0.3333, 1.0, 0.2316], ["N", 0.1667, 0.1667, 0.2316], ["N", 0.3333, 0.5, 0.2316], ["N", 0.5, 0.8333, 0.2316], ["N", 0.5, 0.3333, 0.2316], ["N", 0.6667, 0.6667, 0.2316], ["N", 0.8333, 1.0, 0.2316], ["N", 0.6667, 0.1667, 0.2316], ["N", 0.8333, 0.5, 0.2316], ["N", 0.0, 0.8333, 0.2316], ["N", 1.0, 0.3333, 0.2316], ["H", 0.3333, 1.0, 0.253], ["H", 0.1667, 0.1667, 0.253], ["H", 0.3333, 0.5, 0.253], ["H", 0.5, 0.8333, 0.253], ["H", 0.6667, 0.6667, 0.253], ["H", 0.6667, 0.1667, 0.253], ["H", 0.8333, 0.5, 0.253], ["H", 0.0, 0.8333, 0.253], ["H", 1.0, 0.3333, 0.253], ["O", 0.8227, 0.217, 0.8238], ["O", 0.3473, 0.2689, 0.669], ["O", 0.9821, 0.0088, 0.9611], ["O", 0.4906, 0.8931, 0.7286], ["O", 0.544, 0.584, 0.6294], ["Si", 0.7801, 0.2559, 0.8534], ["O", 0.6531, 0.2839, 0.8494], ["O", 0.8343, 0.0025, 0.7063], ["O", 0.3949, 0.1449, 0.8538], ["Si", 0.8551, 0.5053, 0.64], ["O", 0.7134, 0.3667, 0.6266], ["O", 0.343, 0.5222, 0.9218], ["O", 0.1394, 0.8366, 0.6233], ["Si", 0.9598, 0.385, 0.748], ["O", 0.5319, 0.7988, 0.7761], ["O", 0.4867, 0.1958, 0.7472], ["Si", 0.7886, 0.7746, 0.8816], ["O", 0.5719, 0.6066, 0.9497], ["O", 0.2753, 0.1315, 0.6266], ["O", 0.5135, 0.2235, 0.8023], ["O", 0.8764, 0.176, 0.9643], ["O", 0.7196, 0.1111, 0.8752], ["O", 0.2935, 0.8103, 0.9089], ["Si", 0.4618, 0.6605, 0.9378], ["O", 0.3922, 0.6901, 0.9642], ["Si", 0.6551, 0.7862, 0.7914], ["O", 0.6165, 0.7194, 0.722], ["Si", 0.7199, 0.6285, 0.9358], ["O", 0.978, 0.2061, 0.873], ["O", 0.4628, 0.7152, 0.6678], ["O", 0.7728, 0.9421, 0.801], ["O", 0.1171, 0.7674, 0.7173], ["O", 0.4276, 0.8126, 0.8604], ["Si", 0.1018, 0.974, 0.7852], ["O", 0.1616, 0.9403, 0.8961], ["O", 0.0416, 0.4922, 0.7732], ["O", 0.2979, 0.6414, 0.6259], ["O", 0.6785, 0.0333, 0.672], ["O", 0.6521, 0.6468, 0.8667], ["Si", 0.6387, 0.5832, 0.8353], ["O", 0.7212, 0.8028, 0.6682], ["O", 0.7048, 0.8974, 0.9635], ["O", 0.3216, 0.2743, 0.92], ["O", 0.123, 0.6832, 0.8124], ["O", 0.5089, 0.0091, 0.9604], ["Zr", 0.3037, 0.1394, 0.8906], ["O", 0.8731, 0.3288, 0.9228], ["Si", 0.1266, 0.2881, 0.8556], ["Si", 0.4367, 0.8514, 0.7609], ["Si", 0.2891, 0.6323, 0.659], ["O", 0.0483, 0.447, 0.7193], ["O", 0.3434, 0.1176, 0.9614], ["Si", 0.8424, 0.0725, 0.8848], ["O", 0.8611, 0.6537, 0.6283], ["O", 0.8045, 0.3573, 0.7418], ["Zr", 0.857, 0.0227, 0.6573], ["O", 0.9414, 0.9159, 0.6257], ["Si", 0.1795, 0.6219, 0.7871], ["O", 0.533, 0.7902, 0.916], ["Si", 0.1469, 0.7877, 0.8967], ["Si", 0.1647, 0.8134, 0.6853], ["Si", 0.9761, 0.326, 0.9457], ["Si", 0.5912, 0.7275, 0.6459], ["Zr", 0.9178, 0.1439, 0.7995], ["O", 0.024, 0.6606, 0.9142], ["O", 0.2282, 0.3425, 0.6253], ["Si", 0.0253, 0.8234, 0.7331], ["O", 0.5885, 0.6721, 0.8163], ["Zr", 0.9897, 0.7363, 0.834], ["O", 0.8351, 0.1549, 0.6278], ["Si", 0.999, 0.8136, 0.6376], ["Zr", 0.6148, 0.8701, 0.7016], ["Zr", 0.0029, 0.1033, 0.7304], ["Zr", 0.4841, 0.9155, 0.8965], ["Si", 0.4285, 0.1185, 0.7772], ["O", 0.8624, 0.7238, 0.7259], ["O", 0.7783, 0.7659, 0.9155], ["O", 0.0842, 0.239, 0.8228], ["O", 0.2905, 0.9711, 0.6818], ["O", 0.2733, 0.7293, 0.7626], ["O", 0.5239, 0.4178, 0.8353], ["O", 0.8907, 0.4059, 0.8674], ["O", 0.2666, 0.0741, 0.7808], ["O", 0.6193, 0.2847, 0.9594], ["O", 0.7222, 0.7203, 0.7699], ["O", 0.067, 0.1285, 0.6584], ["Si", 0.7056, 0.663, 0.7381], ["O", 0.0791, 0.9809, 0.7222], ["O", 0.0231, 0.8015, 0.6704], ["O", 0.1004, 0.3043, 0.9335], ["O", 0.4723, 0.109, 0.9134], ["O", 0.3041, 0.3744, 0.9697], ["O", 0.1331, 0.7244, 0.8642], ["O", 0.7056, 0.5042, 0.9153], ["O", 0.8341, 0.4538, 0.6717], ["O", 0.2194, 0.716, 0.6723], ["O", 0.9178, 0.7573, 0.8711], ["O", 0.5132, 0.0865, 0.6286], ["Zr", 0.635, 0.3298, 0.7236], ["O", 0.2046, 0.4788, 0.6734], ["Si", 0.8484, 0.0174, 0.9507], ["O", 0.4505, 0.9846, 0.7779], ["Si", 0.2236, 0.2268, 0.6463], ["O", 0.2779, 0.5877, 0.8066], ["O", 0.9307, 0.2663, 0.6775], ["O", 0.7907, 0.6114, 0.8239], ["O", 0.6283, 0.4963, 0.733], ["O", 0.9403, 0.2316, 0.7581], ["Si", 0.2694, 0.3666, 0.9355], ["Si", 0.4879, 0.1357, 0.948], ["Si", 0.5143, 0.2653, 0.8349], ["O", 0.2175, 0.2262, 0.8678], ["O", 0.0504, 0.8313, 0.7668], ["O", 0.0267, 0.0601, 0.7733], ["O", 0.6513, 0.8615, 0.6247], ["O", 0.0561, 0.9214, 0.8169], ["O", 0.8084, 0.9247, 0.8712], ["O", 0.8252, 0.6503, 0.9609], ["Si", 0.0791, 0.3694, 0.6935], ["O", 0.5889, 0.227, 0.6847], ["O", 0.9879, 0.5055, 0.6261], ["Zr", 0.7504, 0.2342, 0.6588], ["O", 0.1926, 0.4562, 0.8595], ["Zr", 0.4128, 0.1306, 0.6597], ["Zr", 0.2569, 0.647, 0.8454], ["Zr", 0.8655, 0.4814, 0.9038], ["O", 0.0358, 0.4638, 0.9646], ["O", 0.8386, 0.0502, 0.9181], ["O", 0.1279, 0.2717, 0.7098]]}, "structure_after_r2scan": {"lattice_angstrom": [[9.567, 5.524, 0.0], [-9.567, 5.524, 0.0], [0.0, 0.0, 47.629]], "sites_fractional": [["Ga", 0.0028, 0.5016, 0.5881], ["Ga", 0.1671, 0.8333, 0.5863], ["Ga", 0.993, 0.99, 0.5881], ["Ga", 0.1715, 0.3345, 0.5896], ["Ga", 0.3291, 0.6657, 0.5891], ["Ga", 0.3246, 0.1622, 0.5891], ["Ga", 0.5006, 0.5096, 0.5926], ["Ga", 0.6628, 0.8372, 0.5875], ["Ga", 0.5016, 0.0108, 0.5927], ["Ga", 0.6668, 0.3329, 0.5884], ["Ga", 0.8313, 0.6634, 0.5859], ["Ga", 0.835, 0.1668, 0.5893], ["N", 0.166, 0.6667, 0.5744], ["N", 0.3351, 0.0025, 0.5757], ["N", 0.1584, 0.1606, 0.5754], ["N", 0.3364, 0.5027, 0.5757], ["N", 0.4941, 0.8387, 0.5767], ["N", 0.4968, 0.3363, 0.5787], ["N", 0.667, 0.6694, 0.5757], ["N", 0.8328, 0.0004, 0.5752], ["N", 0.6688, 0.168, 0.5758], ["N", 0.8323, 0.4988, 0.5743], ["N", 0.9968, 0.8293, 0.5737], ["N", 0.0033, 0.3336, 0.5765], ["Ga", 0.1669, 0.6664, 0.5341], ["Ga", 0.3349, 0.0008, 0.5348], ["Ga", 0.1653, 0.1659, 0.5347], ["Ga", 0.3343, 0.5005, 0.535], ["Ga", 0.498, 0.8346, 0.5354], ["Ga", 0.4994, 0.3346, 0.5358], ["Ga", 0.666, 0.6665, 0.5346], ["Ga", 0.8337, 0.0004, 0.5344], ["Ga", 0.6665, 0.1659, 0.535], ["Ga", 0.8335, 0.4996, 0.5339], ["Ga", 0.9997, 0.8332, 0.5334], ["Ga", 0.0008, 0.3331, 0.5351], ["N", 0.0, 0.5, 0.5211], ["N", 0.1667, 0.8333, 0.5211], ["N", 0.0, 0.0, 0.5211], ["N", 0.1667, 0.3333, 0.5211], ["N", 0.3333, 0.6667, 0.5211], ["N", 0.3333, 0.1667, 0.5211], ["N", 0.5, 0.5, 0.5211], ["N", 0.6667, 0.8333, 0.5211], ["N", 0.5, 0.0, 0.5211], ["N", 0.6667, 0.3333, 0.5211], ["N", 0.8333, 0.6667, 0.5211], ["N", 0.8333, 0.1667, 0.5211], ["Ga", 0.0, 0.5, 0.48], ["Ga", 0.1667, 0.8333, 0.48], ["Ga", 0.0, 0.0, 0.48], ["Ga", 0.1667, 0.3333, 0.48], ["Ga", 0.3333, 0.6667, 0.48], ["Ga", 0.3333, 0.1667, 0.48], ["Ga", 0.5, 0.5, 0.48], ["Ga", 0.6667, 0.8333, 0.48], ["Ga", 0.5, 0.0, 0.48], ["Ga", 0.6667, 0.3333, 0.48], ["Ga", 0.8333, 0.6667, 0.48], ["Ga", 0.8333, 0.1667, 0.48], ["N", 0.1667, 0.6667, 0.4666], ["N", 0.3333, 1.0, 0.4666], ["N", 0.1667, 0.1667, 0.4666], ["N", 0.3333, 0.5, 0.4666], ["N", 0.5, 0.8333, 0.4666], ["N", 0.5, 0.3333, 0.4666], ["N", 0.6667, 0.6667, 0.4666], ["N", 0.8333, 1.0, 0.4666], ["N", 0.6667, 0.1667, 0.4666], ["N", 0.8333, 0.5, 0.4666], ["N", 0.0, 0.8333, 0.4666], ["N", 1.0, 0.3333, 0.4666], ["Ga", 0.1667, 0.6667, 0.4255], ["Ga", 0.3333, 1.0, 0.4255], ["Ga", 0.1667, 0.1667, 0.4255], ["Ga", 0.3333, 0.5, 0.4255], ["Ga", 0.5, 0.8333, 0.4255], ["Ga", 0.5, 0.3333, 0.4255], ["Ga", 0.6667, 0.6667, 0.4255], ["Ga", 0.8333, 1.0, 0.4255], ["Ga", 0.6667, 0.1667, 0.4255], ["Ga", 0.8333, 0.5, 0.4255], ["Ga", 0.0, 0.8333, 0.4255], ["Ga", 1.0, 0.3333, 0.4255], ["N", 0.0, 0.5, 0.4121], ["N", 0.1667, 0.8333, 0.4121], ["N", 0.0, 0.0, 0.4121], ["N", 0.1667, 0.3333, 0.4121], ["N", 0.3333, 0.6667, 0.4121], ["N", 0.3333, 0.1667, 0.4121], ["N", 0.5, 0.5, 0.4121], ["N", 0.6667, 0.8333, 0.4121], ["N", 0.5, 0.0, 0.4121], ["N", 0.6667, 0.3333, 0.4121], ["N", 0.8333, 0.6667, 0.4121], ["N", 0.8333, 0.1667, 0.4121], ["Ga", 0.0, 0.5, 0.371], ["Ga", 0.1667, 0.8333, 0.371], ["Ga", 0.0, 0.0, 0.371], ["Ga", 0.1667, 0.3333, 0.371], ["Ga", 0.3333, 0.6667, 0.371], ["Ga", 0.3333, 0.1667, 0.371], ["Ga", 0.5, 0.5, 0.371], ["Ga", 0.6667, 0.8333, 0.371], ["Ga", 0.5, 0.0, 0.371], ["Ga", 0.6667, 0.3333, 0.371], ["Ga", 0.8333, 0.6667, 0.371], ["Ga", 0.8333, 0.1667, 0.371], ["N", 0.1667, 0.6667, 0.3575], ["N", 0.3333, 1.0, 0.3575], ["N", 0.1667, 0.1667, 0.3575], ["N", 0.3333, 0.5, 0.3575], ["N", 0.5, 0.8333, 0.3575], ["N", 0.5, 0.3333, 0.3575], ["N", 0.6667, 0.6667, 0.3575], ["N", 0.8333, 1.0, 0.3575], ["N", 0.6667, 0.1667, 0.3575], ["N", 0.8333, 0.5, 0.3575], ["N", 0.0, 0.8333, 0.3575], ["N", 1.0, 0.3333, 0.3575], ["H", 0.3333, 1.0, 0.3361], ["H", 0.1667, 0.1667, 0.3361], ["H", 0.3333, 0.5, 0.3361], ["H", 0.5, 0.8333, 0.3361], ["H", 0.6667, 0.6667, 0.3361], ["H", 0.6667, 0.1667, 0.3361], ["H", 0.8333, 0.5, 0.3361], ["H", 0.0, 0.8333, 0.3361], ["H", 1.0, 0.3333, 0.3361], ["Ga", 0.0018, 0.4944, 0.0002], ["Ga", 0.17, 0.8363, 0.0058], ["Ga", 0.0002, 0.0014, 0.9992], ["Ga", 0.1783, 0.3367, 0.001], ["Ga", 0.3393, 0.6703, 0.0006], ["Ga", 0.3325, 0.1651, 0.9976], ["Ga", 0.4925, 0.5007, 0.9982], ["Ga", 0.6697, 0.8386, 0.0005], ["Ga", 0.5035, 0.9973, 0.9986], ["Ga", 0.6599, 0.3259, 0.9965], ["Ga", 0.8289, 0.6612, 0.9989], ["Ga", 0.8379, 0.1681, 0.0036], ["N", 0.1674, 0.6665, 0.0127], ["N", 0.3376, 0.0004, 0.0142], ["N", 0.1682, 0.1631, 0.0132], ["N", 0.3371, 0.5064, 0.0153], ["N", 0.5036, 0.8365, 0.0143], ["N", 0.4984, 0.3363, 0.0115], ["N", 0.664, 0.666, 0.0123], ["N", 0.8374, 0.0012, 0.0153], ["N", 0.6687, 0.1671, 0.0132], ["N", 0.8314, 0.4936, 0.0116], ["N", 0.9982, 0.831, 0.0122], ["N", 0.0083, 0.3326, 0.0148], ["Ga", 0.1671, 0.6654, 0.0547], ["Ga", 0.3358, 0.0019, 0.0549], ["Ga", 0.1671, 0.1659, 0.054], ["Ga", 0.3346, 0.5009, 0.0552], ["Ga", 0.501, 0.8347, 0.0545], ["Ga", 0.4999, 0.3343, 0.0532], ["Ga", 0.6652, 0.6662, 0.0537], ["Ga", 0.8338, 0.9999, 0.0552], ["Ga", 0.6662, 0.1669, 0.0541], ["Ga", 0.832, 0.4979, 0.0533], ["Ga", 0.9981, 0.8332, 0.0544], ["Ga", 0.0017, 0.3331, 0.0551], ["N", 0.0, 0.5, 0.068], ["N", 0.1667, 0.8333, 0.068], ["N", 0.0, 0.0, 0.068], ["N", 0.1667, 0.3333, 0.068], ["N", 0.3333, 0.6667, 0.068], ["N", 0.3333, 0.1667, 0.068], ["N", 0.5, 0.5, 0.068], ["N", 0.6667, 0.8333, 0.068], ["N", 0.5, 0.0, 0.068], ["N", 0.6667, 0.3333, 0.068], ["N", 0.8333, 0.6667, 0.068], ["N", 0.8333, 0.1667, 0.068], ["Ga", 0.0, 0.5, 0.1091], ["Ga", 0.1667, 0.8333, 0.1091], ["Ga", 0.0, 0.0, 0.1091], ["Ga", 0.1667, 0.3333, 0.1091], ["Ga", 0.3333, 0.6667, 0.1091], ["Ga", 0.3333, 0.1667, 0.1091], ["Ga", 0.5, 0.5, 0.1091], ["Ga", 0.6667, 0.8333, 0.1091], ["Ga", 0.5, 0.0, 0.1091], ["Ga", 0.6667, 0.3333, 0.1091], ["Ga", 0.8333, 0.6667, 0.1091], ["Ga", 0.8333, 0.1667, 0.1091], ["N", 0.1667, 0.6667, 0.1225], ["N", 0.3333, 1.0, 0.1225], ["N", 0.1667, 0.1667, 0.1225], ["N", 0.3333, 0.5, 0.1225], ["N", 0.5, 0.8333, 0.1225], ["N", 0.5, 0.3333, 0.1225], ["N", 0.6667, 0.6667, 0.1225], ["N", 0.8333, 1.0, 0.1225], ["N", 0.6667, 0.1667, 0.1225], ["N", 0.8333, 0.5, 0.1225], ["N", 0.0, 0.8333, 0.1225], ["N", 1.0, 0.3333, 0.1225], ["Ga", 0.1667, 0.6667, 0.1636], ["Ga", 0.3333, 1.0, 0.1636], ["Ga", 0.1667, 0.1667, 0.1636], ["Ga", 0.3333, 0.5, 0.1636], ["Ga", 0.5, 0.8333, 0.1636], ["Ga", 0.5, 0.3333, 0.1636], ["Ga", 0.6667, 0.6667, 0.1636], ["Ga", 0.8333, 1.0, 0.1636], ["Ga", 0.6667, 0.1667, 0.1636], ["Ga", 0.8333, 0.5, 0.1636], ["Ga", 0.0, 0.8333, 0.1636], ["Ga", 1.0, 0.3333, 0.1636], ["N", 0.0, 0.5, 0.177], ["N", 0.1667, 0.8333, 0.177], ["N", 0.0, 0.0, 0.177], ["N", 0.1667, 0.3333, 0.177], ["N", 0.3333, 0.6667, 0.177], ["N", 0.3333, 0.1667, 0.177], ["N", 0.5, 0.5, 0.177], ["N", 0.6667, 0.8333, 0.177], ["N", 0.5, 0.0, 0.177], ["N", 0.6667, 0.3333, 0.177], ["N", 0.8333, 0.6667, 0.177], ["N", 0.8333, 0.1667, 0.177], ["Ga", 0.0, 0.5, 0.2181], ["Ga", 0.1667, 0.8333, 0.2181], ["Ga", 0.0, 0.0, 0.2181], ["Ga", 0.1667, 0.3333, 0.2181], ["Ga", 0.3333, 0.6667, 0.2181], ["Ga", 0.3333, 0.1667, 0.2181], ["Ga", 0.5, 0.5, 0.2181], ["Ga", 0.6667, 0.8333, 0.2181], ["Ga", 0.5, 0.0, 0.2181], ["Ga", 0.6667, 0.3333, 0.2181], ["Ga", 0.8333, 0.6667, 0.2181], ["Ga", 0.8333, 0.1667, 0.2181], ["N", 0.1667, 0.6667, 0.2316], ["N", 0.3333, 1.0, 0.2316], ["N", 0.1667, 0.1667, 0.2316], ["N", 0.3333, 0.5, 0.2316], ["N", 0.5, 0.8333, 0.2316], ["N", 0.5, 0.3333, 0.2316], ["N", 0.6667, 0.6667, 0.2316], ["N", 0.8333, 1.0, 0.2316], ["N", 0.6667, 0.1667, 0.2316], ["N", 0.8333, 0.5, 0.2316], ["N", 0.0, 0.8333, 0.2316], ["N", 1.0, 0.3333, 0.2316], ["H", 0.3333, 1.0, 0.253], ["H", 0.1667, 0.1667, 0.253], ["H", 0.3333, 0.5, 0.253], ["H", 0.5, 0.8333, 0.253], ["H", 0.6667, 0.6667, 0.253], ["H", 0.6667, 0.1667, 0.253], ["H", 0.8333, 0.5, 0.253], ["H", 0.0, 0.8333, 0.253], ["H", 1.0, 0.3333, 0.253], ["O", 0.8044, 0.199, 0.8243], ["O", 0.3395, 0.2584, 0.6698], ["O", 0.9767, 0.0065, 0.9612], ["O", 0.4809, 0.8814, 0.7291], ["O", 0.5416, 0.576, 0.6297], ["Si", 0.7578, 0.2374, 0.8535], ["O", 0.624, 0.2533, 0.8492], ["O", 0.8228, 0.9915, 0.7081], ["O", 0.3663, 0.1292, 0.8534], ["Si", 0.8538, 0.4988, 0.64], ["O", 0.7119, 0.3615, 0.6265], ["O", 0.3352, 0.5158, 0.9213], ["O", 0.1369, 0.8325, 0.6237], ["Si", 0.946, 0.3709, 0.7483], ["O", 0.5195, 0.7844, 0.7763], ["O", 0.4679, 0.1783, 0.7471], ["Si", 0.7697, 0.7602, 0.8818], ["O", 0.5579, 0.5992, 0.9518], ["O", 0.2713, 0.1256, 0.6267], ["O", 0.4899, 0.2109, 0.802], ["O", 0.8715, 0.1736, 0.9639], ["O", 0.6986, 0.0945, 0.876], ["O", 0.2763, 0.8007, 0.9101], ["Si", 0.4486, 0.6532, 0.9382], ["O", 0.376, 0.6832, 0.9639], ["Si", 0.6423, 0.7714, 0.7916], ["O", 0.6041, 0.7049, 0.7218], ["Si", 0.7043, 0.6191, 0.9366], ["O", 0.9539, 0.1954, 0.8722], ["O", 0.4561, 0.7035, 0.6681], ["O", 0.7586, 0.9257, 0.8023], ["O", 0.1063, 0.754, 0.7175], ["O", 0.4083, 0.8026, 0.8614], ["Si", 0.0819, 0.9519, 0.7852], ["O", 0.1417, 0.9273, 0.8969], ["O", 0.0291, 0.4807, 0.7732], ["O", 0.293, 0.6325, 0.6262], ["O", 0.6718, 0.0246, 0.6724], ["O", 0.6325, 0.6339, 0.8669], ["Si", 0.6206, 0.5669, 0.8357], ["O", 0.7159, 0.7955, 0.6688], ["O", 0.6998, 0.8944, 0.9639], ["O", 0.3108, 0.2663, 0.9202], ["O", 0.1064, 0.6675, 0.8131], ["O", 0.5009, 0.0043, 0.9604], ["Zr", 0.2839, 0.1268, 0.891], ["O", 0.8586, 0.3254, 0.9228], ["Si", 0.1054, 0.2751, 0.8559], ["Si", 0.4266, 0.8402, 0.7613], ["Si", 0.2824, 0.6221, 0.6593], ["O", 0.0331, 0.4315, 0.7195], ["O", 0.3339, 0.1117, 0.9618], ["Si", 0.824, 0.0589, 0.8848], ["O", 0.859, 0.6476, 0.6285], ["O", 0.789, 0.3414, 0.7427], ["Zr", 0.8499, 0.0151, 0.6575], ["O", 0.9376, 0.91, 0.626], ["Si", 0.166, 0.6105, 0.7874], ["O", 0.5215, 0.7842, 0.9167], ["Si", 0.1293, 0.7754, 0.8976], ["Si", 0.1585, 0.8038, 0.6858], ["Si", 0.9666, 0.3227, 0.9446], ["Si", 0.5863, 0.7184, 0.6464], ["Zr", 0.9016, 0.1281, 0.7999], ["O", 0.0051, 0.6498, 0.9153], ["O", 0.2219, 0.3349, 0.6259], ["Si", 0.009, 0.8048, 0.7329], ["O", 0.5723, 0.6542, 0.8158], ["Zr", 0.9707, 0.7171, 0.8346], ["O", 0.8279, 0.1465, 0.6279], ["Si", 0.9957, 0.8079, 0.6378], ["Zr", 0.6068, 0.8596, 0.7021], ["Zr", 0.9941, 0.0918, 0.731], ["Zr", 0.4673, 0.9061, 0.8972], ["Si", 0.4115, 0.1013, 0.7772], ["O", 0.847, 0.702, 0.7253], ["O", 0.7582, 0.7534, 0.9157], ["O", 0.0684, 0.2256, 0.8232], ["O", 0.285, 0.9621, 0.683], ["O", 0.2617, 0.7215, 0.7635], ["O", 0.5057, 0.4018, 0.8368], ["O", 0.8639, 0.3913, 0.8667], ["O", 0.2474, 0.0458, 0.7807], ["O", 0.6092, 0.2782, 0.9596], ["O", 0.7134, 0.711, 0.7698], ["O", 0.061, 0.1195, 0.6589], ["Si", 0.6925, 0.6485, 0.7383], ["O", 0.0622, 0.9631, 0.7227], ["O", 0.0187, 0.7937, 0.6706], ["O", 0.0875, 0.3012, 0.9306], ["O", 0.457, 0.099, 0.9136], ["O", 0.2831, 0.3643, 0.9685], ["O", 0.1142, 0.7088, 0.8653], ["O", 0.6863, 0.4924, 0.9165], ["O", 0.8326, 0.4448, 0.6715], ["O", 0.2149, 0.7081, 0.6727], ["O", 0.8972, 0.7382, 0.8719], ["O", 0.5117, 0.0819, 0.6293], ["Zr", 0.6192, 0.3151, 0.7245], ["O", 0.1953, 0.4692, 0.674], ["Si", 0.8424, 0.0141, 0.9507], ["O", 0.4462, 0.9756, 0.7785], ["Si", 0.2172, 0.2183, 0.6467], ["O", 0.2638, 0.5764, 0.8072], ["O", 0.9221, 0.2516, 0.6776], ["O", 0.7718, 0.5915, 0.825], ["O", 0.6119, 0.4802, 0.735], ["O", 0.9291, 0.219, 0.7587], ["Si", 0.2551, 0.3586, 0.9345], ["Si", 0.4775, 0.1296, 0.948], ["Si", 0.4904, 0.2473, 0.8349], ["O", 0.1905, 0.2109, 0.8699], ["O", 0.0274, 0.8089, 0.7668], ["O", 0.0118, 0.0437, 0.7739], ["O", 0.6469, 0.8534, 0.6253], ["O", 0.036, 0.9008, 0.8172], ["O", 0.7932, 0.9118, 0.8715], ["O", 0.8115, 0.6431, 0.9614], ["Si", 0.0694, 0.3569, 0.6939], ["O", 0.5821, 0.2201, 0.6849], ["O", 0.9875, 0.5019, 0.6261], ["Zr", 0.7421, 0.2252, 0.6589], ["O", 0.1717, 0.4429, 0.8601], ["Zr", 0.405, 0.1208, 0.6602], ["Zr", 0.2402, 0.6343, 0.8458], ["Zr", 0.8465, 0.4738, 0.903], ["O", 0.0278, 0.4576, 0.9643], ["O", 0.8296, 0.0426, 0.9181], ["O", 0.1197, 0.2611, 0.7105]]}, "definitions": "The barrier for holes is the channel's valence edge less the insulator's, and that for electrons is the insulator's conduction edge less the channel's. By our own rule, the glass's valence edge passes over one filled level for every 20 anions, which in oxides usually puts it 0.2 to 0.7 eV under the highest, and with nitrogen can put it further. Its conduction edge passes over up to as many empty levels that are spread over fewer than ten atoms.", "run_times": ["r²SCAN and HSE06 on the channel's crystal (4 atoms): 11 s on 16 vCPUs (Intel Xeon).", "melt, quench and vibrations of the glass with PET-MAD, 6 runs (111 atoms): 1,100 to 2,789 s each on 4 vCPUs (AMD EPYC, Intel Xeon).", "r²SCAN relaxation of the glass in the DFT code, 6 runs (111 atoms): 137 to 367 s each on 16 vCPUs (AMD EPYC, Intel Xeon).", "levels of the glass in the DFT code, once with HSE06 and twice with dielectric-dependent PBE0, 6 runs (111 atoms): 236 to 490 s each on 16 vCPUs (AMD EPYC, Intel Xeon).", "melt and quench of the insulator on the channel with PET-MAD, 10 runs (297 atoms): 1,369 to 2,384 s each on 16 vCPUs (AMD EPYC, Intel Xeon).", "r²SCAN relaxation of the stack in the DFT code, 10 runs (387 atoms): 359 to 660 s each on 16 vCPUs (AMD EPYC, Intel Xeon)."]}